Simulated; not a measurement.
{"formula": "LaCu5Al7", "space_group": "Imm2", "property": "orbital make-up of the electronic states", "method": {"name": "r²SCAN, with Löwdin's projections of the states", "program": "our DFT code", "known_error": "In our tests on 61 crystals, our DFT code and VASP agreed within 0.05 eV on a centre and 1 point on a share nine times in ten, but another choice of orbitals often changes a share by 10 to 60% of itself, and typically moves a centre by 0.1 eV, or by 0.3 for an early metal's d and 0.7 for a metal's p."}, "notes": ["Our DFT code projects the states on free atoms' orbitals, made orthogonal by Löwdin's method, and our own script averages over energy, so counts and shares are approximate.", "A shell's centre is the mean energy of the middle 80% of its filled states, over all its element's atoms, and its marks are the means around their 10% and 90% points. Its count includes its share of the bonds, so a formally empty shell has one too.", "Energies are from the Fermi level, and states are counted down to −12 eV, or −17 for La 5d and Al 3p. A shell may have gaps between its marks, so its centre is a mean and needn't be a level. Weight in a distant band can pull a mark far out, and the centre too.", "Densities of states are of both spins, and are converged to about 5%, except beside narrow peaks and in dips. Those at the Fermi level are averaged over about 0.1 eV, so beside a steep edge they take in its tail.", "The rest of the states lies in shells that aren't named, such as most elements' outer s, or in no orbital, as between the atoms. Most metals' empty p shells aren't projected on, so their neighbours' counts and shares take in part of that weight.", "The d shell of La is wide enough to take in part of the neighbours' states, so its weight in the filled states and at the Fermi level can be too high.", "The f shell of La is empty in the free atom, so its count is mixed in from other states, and its weight in the filled states and at the Fermi level depends much on the projection."], "structure": {"cell": {"a": 5.104, "b": 8.823, "c": 8.744}, "sites": [["La", "2a", 0, 0, 0], ["Cu", "2b", 0, 0.5, 0.2707], ["Cu", "8e", 0.2488, 0.2518, 0.7503], ["Al", "2a", 0, 0, 0.3522], ["Al", "2a", 0, 0, 0.6527], ["Al", "2b", 0, 0.5, 0.7307], ["Al", "4d", 0, 0.2825, 0.4956], ["Al", "4d", 0, 0.3505, 0.0099]], "relaxed_in": "r²SCAN", "starting_structure": "a calculated one from the Alexandria database"}, "values": {"filled_shells": {"La 5d": {"electrons_per_atom": 2.9, "centre_eV": -2.68, "lower_mark_eV": -6.5, "upper_mark_eV": -0.5}, "La 4f": {"electrons_per_atom": 0.2, "centre_eV": -2.08, "lower_mark_eV": -5.0, "upper_mark_eV": -0.2}, "Cu 3d": {"electrons_per_atom": 9.7, "centre_eV": -3.83, "lower_mark_eV": -4.9, "upper_mark_eV": -2.7}, "Al 3p": {"electrons_per_atom": 2.4, "centre_eV": -4.02, "lower_mark_eV": -8.5, "upper_mark_eV": -1.0}}, "states_at_the_fermi_level_per_eV_per_atom": 0.25, "mean_states_per_eV_per_atom_in_ranges_from_the_fermi_level": {"−1.5 to 0 eV": 0.32, "−0.3 to 0 eV": 0.25, "0 to 0.3 eV": 0.22, "0 to 1.5 eV": 0.32}, "shares_at_the_fermi_level_percent": {"Al 3p": 46, "La 5d": 17, "Cu 3d": 11, "La 4f": 3, "the rest": 23}, "states_at_the_fermi_level_per_eV_per_atom_of_its_element": {"La 5d": 0.54, "La 4f": 0.09, "Cu 3d": 0.071, "Al 3p": 0.21}}, "ground_state": {"method": "r²SCAN", "program": "our DFT code", "energy_above_hull_meV_per_atom": 12, "magnetic_order": "none"}, "notes_on_the_results": {"notes": ["Within 1.5 eV of the Fermi level the density of states, per eV and atom and averaged over about 0.1 eV, is highest (0.58) at the lower end of that range. Within 1.5 eV of the Fermi level it is lowest (0.20) at +0.30 eV."]}, "run_times": {"this_property": ["Our DFT code, r²SCAN single point with density of states (13 atoms, 8×8×8 k-mesh, 15×15×15 k-mesh for the density of states): 90 s on 16 vCPUs (AMD EPYC)."]}}